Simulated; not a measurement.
{"formula": "BeTe", "space_group": "F-43m", "property": "relaxed structure and ground state", "method": {"name": "r²SCAN", "program": "dft", "spin_orbit_shift_from": {"band gap": "r²SCAN+SOC", "formation energy": "r²SCAN+SOC"}, "in_general": "The crystal is relaxed with density functional theory in a plane-wave PAW code, using r²SCAN, a meta-GGA functional, with spin. DFT starts from a learned potential's guess (PET-MAD or PET-OMat) where that lies near the starting structure, and from the starting structure too where the guess goes far. A few collinear magnetic orders are tried wherever a moment survives, and the relaxation keeps the starting symmetry unless such an order lowers it. All this is at 0 K, for perfectly ordered crystals, without zero-point energy, spin–orbit coupling, a Hubbard U or long-range dispersion forces."}, "values": {"volume_Å3_per_atom": 22.64, "density_g_per_cm3": 5.01, "formation_energy_eV_per_atom": -0.465, "cohesive_energy_eV_per_atom": 3.5, "band_gap_eV": 2.37, "least_direct_gap_eV": 4.04, "formation_energy_with_spin_orbit_eV_per_atom": -0.454, "band_gap_with_spin_orbit_eV": 2.09, "magnetic_order": "none"}, "structure": {"cell": {"a": 5.658}, "sites": [["Be", "4a", 0, 0, 0], ["Te", "4c", 0.25, 0.25, 0.25]], "relaxed_in": "r²SCAN", "starting_structure": "a calculated one from the Materials Project", "before_relaxation": {"space_group": "F-43m", "cell": {"a": 5.663}, "sites": [["Be", "4a", 0, 0, 0], ["Te", "4c", 0.25, 0.25, 0.25]]}}, "notes_on_the_results": {"notes": ["Relaxed BeTe: space group F-43m, 2 atoms in the primitive cell, 22.64 Å³ per atom, 5.01 g/cm³", "Neighbours: Be has 4 Te at 2.45 Å [BeTe₄ tetrahedron]. Te has 4 Be at 2.45 Å.", "Formation energy: −0.465 eV per atom, from hcp Be (space group P6_3/mmc) and trigonal Te (space group P3_121).", "Magnetism: no moments survive from a start with parallel spins.", "Band gap (r²SCAN): 2.37 eV, indirect, from Γ to X. The least direct gap is 4.04 eV, at Γ.", "Band gap in r²SCAN, with spin–orbit coupling: 2.09 eV, against 2.37 eV without it. With it the least direct gap is 3.72 eV.", "In r²SCAN the coupling raises the formation energy by 0.011 eV per atom, to −0.454."]}, "run_times": {"this_calculation": ["r²SCAN single point, 3 runs (2 atoms): from 1 s (9×9×9 k-mesh) to 4 s (6×6×6 k-mesh, spin-polarised) on 4 vCPUs, summing to 6 s.", "r²SCAN relaxation (2 atoms, 6×6×6 k-mesh, 3 steps): 2 s on 4 vCPUs (Intel Xeon 6975P-C).", "r²SCAN single point with band energies, 2 runs (2 atoms, 6×6×6 k-mesh): 1 s (bands at 5 k-points) and 2 s (bands at 52 k-points) on 4 vCPUs.", "r²SCAN+SOC single point with band energies, 2 runs (2 atoms, 5×5×5 k-mesh): 4 s (bands at 9 k-points) and 5 s (with a search for the band edges over many further k-points) on 4 vCPUs (AMD EPYC).", "Together these used 80 vCPU-seconds."]}}